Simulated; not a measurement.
{"formula": "Mn3SnO8", "space_group": "P6_3mc", "property": "electronic permittivity and Born charges", "method": {"name": "HSE06 perturbation theory, with the ions held, on the structure from r²SCAN+U (U = 1.7 eV on Mn), in its magnetic order", "program": "dft", "known_error": "In our tests of HSE06 on 15 magnetic insulators, beside four in which it gave no value or didn't finish, the electronic permittivity was typically 6% from the measured one, and no crystal's mean error was much over 10%, except in two compounds of Eu, whose values were 20 and 51% too high."}, "notes": ["The indices and the reflectance, at normal incidence, hold well below the gap and above the vibrations, and the polarisability is by Clausius and Mossotti's relation. A single permittivity is a mean over directions, and the single index and the reflectance follow from the mean electronic permittivity. The principal indices are listed lowest first, and the birefringence is their spread.", "Tensors have x along a and y in the plane of a and b, and a Born tensor is that of the atom at its site's listed position, with a row for each direction of the field. An element's sites are numbered in the structure's order.", "The structure's stability wasn't tested in HSE06.", "The values leave out spin–orbit coupling.", "The remaining notes are on the crystal's structure and ground state.", "In our tests on oxides, the gap in r²SCAN with a U missed measured ones by 0.5 eV on average, and was about as often too wide as too narrow.", "r²SCAN+U can choose the wrong magnetic order, or give one to a crystal that really has none."], "structure": {"cell": {"a": 5.716, "c": 9.307}, "sites": [["Mn", "6c", 0.1676, 0.8324, 0], ["Sn", "2b", "1/3", "2/3", 0.2787], ["O", "2a", 0, 0, 0.1002], ["O", "2b", "1/3", "2/3", 0.8954], ["O", "6c", 0.1589, 0.8411, 0.3914], ["O", "6c", 0.483, 0.517, 0.1156]], "relaxed_in": "r²SCAN+U (U = 1.7 eV on Mn)", "starting_structure": "a calculated one from the Alexandria database"}, "values": {"electronic_permittivity": 5.63, "refractive_index": 2.37, "principal_refractive_indices": [2.072, 2.509, 2.509], "birefringence": 0.437, "reflectance_below_the_gap": 0.166, "electronic_polarisability_Å3_per_formula_unit": 19.1, "electronic_permittivity_tensor": [[6.29, 0, 0], [0, 6.29, 0], [0, 0, 4.29]], "born_charges_e": [{"site": "Mn", "mean": 4.23, "tensor": [[6.02, -1.2, 0.99], [-1.2, 4.64, -0.57], [0.86, -0.5, 2.02]]}, {"site": "Sn", "mean": 4.47, "tensor": [[3.52, 0, 0], [0, 3.52, 0], [0, 0, 6.37]]}, {"site": "O1", "mean": -2.33, "tensor": [[-3.15, 0, 0], [0, -3.15, 0], [0, 0, -0.71]]}, {"site": "O2", "mean": -2.12, "tensor": [[-2.83, 0, 0], [0, -2.83, 0], [0, 0, -0.71]]}, {"site": "O3", "mean": -2.39, "tensor": [[-2.29, -0.62, 0.87], [-0.62, -3.0, -0.5], [0.89, -0.52, -1.89]]}, {"site": "O4", "mean": -1.84, "tensor": [[-1.38, -0.84, -0.01], [-0.84, -2.35, 0.01], [-0.06, 0.04, -1.79]]}]}, "ground_state": {"method": "r²SCAN+U", "program": "dft", "energy_above_hull_meV_per_atom": 65, "magnetic_order": "ferromagnetic"}, "run_times": {"this_property": ["HSE06 single point (24 atoms, 18 k-points, spin-polarised): 34 s on 16 vCPUs (AMD EPYC).", "HSE06 DFPT permittivity and Born charges with their ground state (24 atoms, 18 k-points, further k-points of its own for the field's response, spin-polarised): 4.1 min on 32 vCPUs (AMD EPYC).", "Together these used 2.3 vCPU-hours."]}}